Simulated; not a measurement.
{"film": "TiSi2", "face": "C54-TiSi₂(131)", "precursor": "TiCl4", "co_reactants": ["SiH2Cl2"], "about": "A calculated cycle of thermal atomic layer deposition (ALD), in growth on one face of the film itself, so it says nothing of nucleation on another material. Its values are calculated, and use a measurement only where they say so. The precursor and the process may never have been tried, and volatility wasn't calculated. * marks an adsorbed species, (g) a gas and (s) a solid. Formulas show which atoms are joined, and no multiple bonds.", "caveat": "In rev-vdW-DF2's tests of this slab with Cl, CO and an adatom, a finer k-mesh than the energies' moved an energy of adsorption by up to 0.01 eV (0.8%), a wider cell (where the site was the same) by 0.008 eV (0.5%), and more held layers by 0.01 eV (0.7%), where the percentages are of those energies' mean size. By rev-vdW-DF2's static energies this ending would take up more Si even at the film's Si-poor limit, so a lone fragment here binds to a face that would probably be partly covered. The film is taken to be this form of the crystal, though it may grow in another, or be amorphous.", "series": ["Thermal ALD on C54-TiSi₂(131) with SiH2Cl2, in which the metal's precursor changes", "Thermal ALD on C54-TiSi₂(131) from TiCl4, in which the co-reactant changes", "Thermal ALD from TiCl4 and SiH2Cl2, in which the film or its face changes"], "conditions": "TiCl4 at 10 Pa for 2 s, then SiH2Cl2 at 100 Pa for 10 s, each followed by 5 s in vacuum.", "method": {"slab": "The slab was cut from the crystal at rev-vdW-DF2's lattice (a = 4.805, b = 8.267, c = 8.541 Å), and is 7.5 Å thick, with its lowest 50% of atoms held and Si and Ti outermost. In rev-vdW-DF2 its surface energy is 10% above that of the lowest face that was tried, (111), at chemical potentials midway between those of the film's equilibria with its two neighbouring solids.", "dft": "Plane-wave PAW DFT in our DFT code. Each adsorbed fragment and each step was calculated alone on a slab about 11 to 14 Å wide. Learned potentials proposed poses and paths, and rev-vdW-DF2 gave the structures and the adsorbates' harmonic vibrations. r²SCAN+rVV10, optB88-vdW and RPBE are single points on those. optB88-vdW is close kin to rev-vdW-DF2, so their agreement shows little. RPBE has no dispersion, and can leave a molecule unbound on those structures, which acts as a false barrier to its landing, so its kinetics means little for bulky precursors.", "network": "The steps were listed by rule: the loss of each ligand, the scissions of small fragments, chosen transfers of H and of ligands, and the ways to volatile products. A step outside that list may be faster. A metal complex or silane that any of our cycles doses is taken only in the pose in which it lands, even where a step makes it on the face. Some have a form that is lower by 0.2 to about 2 eV, so such a step can be far too slow.", "rates": "Harmonic transition-state theory, on the adsorbates' own modes less a saddle's lowest, with those under 50 cm⁻¹ raised to that, and ideal gases with their full entropy. There's no tunnelling, and equivalent paths count once. Diffusion and a molecule's landing in its adsorbed state are assumed to have no barrier. An atom joins or leaves a solid, with no barrier, as a bare adatom. On a flat face a lone one usually lies well above the solid, so the last ligand may leave more easily at a real step or island. A metal atom can also do so with one of the face's O, as at a kink, and in a further run with one halogen. Either can give etching, which may or may not be real. Where DFT's layers of a compound film's own elements, or of Al or Zn, gather into islands, atoms also pass straight between those and the solids, which can speed etching as well as growth, though a step's values are a lone adatom's. Other atoms first have to leave theirs.", "simulation": "Our own mean-field rate equations, with 15 sites a nm² and nothing fitted to measurements, ran from the clean face for up to 100 cycles. Residues can go on building up for thousands, so even a growth that isn't marked as still changing may later fall, or stop. By-products never return, one with a metal, Si or B but no C or H leaves no faster than its vapour pressure in that functional allows (where it isn't also a reactant, and the calculated solids and 100 Pa of O2 can make it up; RPBE's is often many powers of ten above the others', and can give false etching), and the face keeps its structure. In a cycle, residues stay on top and block the face, and a solid that their chemical potentials favour is only noted. The precursor was also run by itself, on the steps that all its cycles on this face share, and once more with its metal's carbides, nitrides, oxides and phosphides free to grow and one atomic layer of the film within reach. Any carbon of its own can also become graphite, with no barrier, in a third such run, and in no other. In those three its own O, and its N except on a nitride, are crowded as its other fragments are. No other solid has a surface of its own, so the model can miss the growth of an oxide that ends a real window. The cycles ended sooner only where they repeated exactly, or were very slow to integrate. Any others are marked as still changing if their deposit varied by over 5% plus 0.005 atoms a nm² in the last 30, unless they swing. A swing's mean can depend on the time steps. The metal and each calculated compound of the film's two elements can grow, with no barrier to nucleation or to mixing, though a bare metal atom reaches a compound only through its pure solid, and one atomic layer of the earlier film can react in each cycle, or in the whole of a reactant's run by itself. Many windows rest on that depth. Si or B that nothing takes up stays adsorbed, so its dose limits itself by assumption. Bare foreign adatoms that are under 1e-20 a site name no solid, unless the face also holds islands of them, or bare carbon chains.", "crowding": "A fragment's binding weakens as in DFT's layers of it, or of one with the same two or more atoms other than H, and steeply beyond the densest, which a small cell can make too sharp for a large ligand. Any other, and NH3, is raised by the layer's spreading pressure times its van der Waals footprint, and if it's volatile by at most its binding. Any attraction in DFT's layers is left out, unless single atoms gather into islands. A gas with a calculated vapour pressure counts as volatile above 1e-4 Pa, a sharp switch that can itself start or stop the growth. Only this cycle's own layers lend their curves, so another cycle on this face may crowd the same fragment differently. A molecule that may lie on top of the layer takes almost no room, so one that evaporates slowly can pile up past a layer. A metal complex's saddle is raised as its reactants are, and any other by the mean of its two sides. There are no hydrogen bonds between unlike species, so NH3 and H2O are hindered too much. In 5678 of our rev-vdW-DF2 calculations of a fragment or a saddle in a layer of another, made after this rule was chosen, the mean rise was 0.52 eV, and 0.80 eV by this rule, whose mean error was 0.50 eV (77% of the rises' mean size). 40% of those layers were of O, CO, Cl or F, and 75% on pure metals. A full layer can jam, since a step's products need their whole size in it, which can give a false lack of growth. Growth can be very sensitive to those sizes: making one residue 7% smaller cut one cycle's a hundredfold, and giving fragments that differ only in H their own sizes, in place of one, moved some onsets by over 200 K, in several functionals alike. The model also assumes that H crowds only H, that bare metal atoms crowd only each other, that a co-reactant's own O, N, halogen, Si, B, Al or Zn species crowd only each other (but for O beside a halide or oxide precursor), and that all the rest crowd each other. In DFT's layers those groups do crowd each other. The assumption stands in for a real layer's defects and for reactions on top of it, so the groups' amounts can add up to more than a real face holds. One further run has a single group."}, "checks_against_measurements": ["This model missed our pass mark against published processes (70% of each outcome right, and temperatures within 50 K, better than guessing their median and 75% in order). So did an earlier version, whose cases guided its changes. It ran at its own doses, on flat faces, and is fitted to no case, but wasn't built blind to any. Growth counted, self-limited or not, at any temperature that the paper tried, unless one foreign solid stayed favoured. The figures are rev-vdW-DF2's. Its new cases are too few for a pass. Of 6 processes that grew the metal, it grew it in 3, but all of those are just old cases with one more dose. In 6 that grew an oxide or a nitride, it grew no metal, but nothing else either. For 7 precursors, its temperatures of decomposition were a mean 219 K from the published ones (42% of the absolute temperature; +162 K with its sign), or 120 K (23%; +40 K) if their carbon can become graphite, against 85 K for guessing their median. Many of the published ones are only upper bounds, and one is disputed. On the old cases, which are no test of the changes, it grew the metal in 19 of the 24 that did (RPBE in 4, and rev-vdW-DF2 in 2 if every adsorbate crowds every other), and wrongly in 3 of the 11 that didn't. It was off by 78 K (16%; +58 K) in 18 lowest reported temperatures of growth, against 47 K for guessing, and by 267 K (50%; +255 K) in 8 of decomposition, or 126 K (24%; +37 K) with graphite, against 86 K. Temperatures outside 50 to 650 °C count as those ends, and without graphite 9 of the 15 precursors didn't decompose below 650 °C. Most of the processes that grew the metal burn the ligands of Ru, Rh or Ir, and none confirms the model's growth from a chloride, or of a silicide or an aluminide.", "The model also missed our pass mark on published processes for Co, Cu, Ni, Pt, W and four nitrides, with no silicide or aluminide among them. They were listed beforehand, but the model was then changed after runs on closely related cycles, and a few weren't calculated. In rev-vdW-DF2 it grew the metal in 13 of 15 that did (7 if every adsorbate crowds every other, and 4 in RPBE), though two of those were only a Cu precursor's own decomposition. The count stayed at 13 until more of nitrogen's steps were added, which made it 14, but that came after these results had been seen, so the gain is no test. It grew the metal in just 2 of 12 more that had been set aside as poorer tests. It grew a conducting nitride in 2 of 10 that did, and only from 450 °C. Of 28 that gave an oxide, another nitride or nothing, it wrongly grew the conductor in 11 (4 with that crowding), and nothing in 14. With O₂ or O₃ as the only co-reactant, all 12 processes of Co, Cu, Ni and W really gave oxides, but it gave the metal in 7. It was off by a mean 122 K (23% of the absolute temperature; +89 K with its sign) in 11 lowest reported temperatures of growth, most of all on the nitrides, against 79 K for guessing their median. In 11 temperatures of decomposition, many only bounds and none on Cu or Ni, it was off by 264 K (51%; +264 K), or 135 K (26%; +84 K) with graphite, against 66 K. Those figures count as 650 °C the 2 that didn't grow below that, and the 7 that didn't decompose (1 with graphite).", "Against the tabulated enthalpies of 26 whole reactions of 12 precursors (halides, carbonyls and RuO₄), for each molecule of precursor, the mean absolute error was 1.57 eV (47% of the mean size) in rev-vdW-DF2, 1.59 (47%) in r²SCAN+rVV10, 1.94 (57%) in optB88-vdW and 1.76 (52%) in RPBE. Every one was too far uphill in every method, so the methods' spread doesn't show this error. VASP repeated three of them in all but RPBE, and was a further 0.05 to 0.36 eV uphill (2% to 13% of the error). In rev-vdW-DF2, 93 differences between them of over 0.3 eV (5.1 on average) were 15% off, and 95% had the right sign. So rev-vdW-DF2 missed our pass mark (0.5 eV and 15%). For 3 that burn two precursors' ligands, the mean absolute error was 5.53 eV (8.9% of the mean size) in rev-vdW-DF2, 4.46 (7.1%) in r²SCAN+rVV10, 5.67 (9.1%) in optB88-vdW and 4.88 (7.8%) in RPBE. So rev-vdW-DF2 missed our pass mark (the same).", "Against 15 barriers of small molecules on Ru, Rh, Ir and NiAl, derived from measurements (three are those of functionals that match molecular beams, one of them RPBE), the mean absolute error was 0.41 eV (46% of the mean size) in rev-vdW-DF2, 0.50 (55%) in r²SCAN+rVV10, 0.35 (39%) in optB88-vdW and 0.16 (18%) in RPBE. On average rev-vdW-DF2 put the 7 from the gas 0.56 eV (77%) too low, the 5 splittings on the surface 0.29 eV (31%) too low and the 3 recombinations 0.28 eV (22%) too high. In rev-vdW-DF2, 29 differences between them of over 0.2 eV (0.87 on average) were 58% off, and 86% had the right sign. So rev-vdW-DF2 missed our pass mark (0.2 eV and 25%, with differences under 50% off and 85% right in sign). RPBE met it. Trends between faces are barely tested. No measured case had a halogen, a precursor or a large ligand, or was on Mo or a silicide.", "Against 9 binding energies of H, O and small molecules on Ru, Rh and Ir, derived from measurements, the mean absolute error was 0.33 eV (29% of the mean size) in rev-vdW-DF2, 0.49 (43%) in r²SCAN+rVV10, 0.33 (29%) in optB88-vdW and 0.29 (25%) in RPBE. In rev-vdW-DF2, all of them were too strong. RPBE's error is mostly that of NH₃ and two alkanes, which it binds too weakly or not at all. In rev-vdW-DF2, 7 differences between them of over 0.2 eV (0.61 on average) were 25% off, and 100% had the right sign. So rev-vdW-DF2 missed our pass mark (0.2 eV and 25%, with differences under 50% off and 85% right in sign). Trends between faces are barely tested. No measured case had a halogen, a precursor or a large ligand, or was on Mo or a compound."], "this_network": {"fragments": 25, "steps": {"with a saddle": 27, "with no saddle on their lowest proposed path": 2, "with an estimated top": 1, "dropped, since a fragment of theirs falls apart by itself": 2, "left out for want of a value": 1}, "layers": 7, "left_out": ["SiCl* + H* → HCl* + Si*"]}, "how_steps_are_given": "Each functional's list is the reaction energy and the barrier (electronic, in eV), and log10 of the rate constant per second at 200, 300 and 400 °C. All are for the bare face, and count from reactants that lie apart, so crowding changes them. A rate is the constant times each reactant's coverage, and a landing's is for one site at its dose's pressure. The bonds and the prefactor are rev-vdW-DF2's, and the prefactor goes with the electronic barrier at 300 °C. The lists of fastest steps rank only scissions, chosen transfers and desorption, and not additions or most other reverse steps, which may be faster.", "cycle": {"simulation": "rev-vdW-DF2's at 400 °C", "outcome": "no growth of TiSi2", "route": "A closed route for one unit of film, which doesn't run at any useful rate. It's pieced together from the commonest steps in any of that simulation's cycles, with a preference for taking up a co-reactant and for ordinary by-products.", "net": {"reaction": "TiCl4(g) + 4 SiH2Cl2(g) → TiSi2(s) + 2 SiCl2(g) + 8 HCl(g)", "electronic energy, and free energy at 200, 300 and 400 °C with each gas at 1 bar, in eV": {"rev-vdW-DF2": [8.68, 5.36, 4.71, 4.06], "r²SCAN+rVV10": [9.84, 6.51, 5.86, 5.22], "optB88-vdW": [9.45, 6.12, 5.48, 4.83], "RPBE": [8.63, 5.3, 4.66, 4.01]}, "agreement": "The functionals agree on the sign at 300 °C, where they differ by up to 1.20 eV, or 23% of its mean size.", "by_other_methods": {"about": "Enthalpy at 298 K, partly from measurement. The gases and the solid's free atoms are in each method, in Gaussians, with rev-vdW-DF2's vibrations. The atoms condense by their elements' measured enthalpies of sublimation (CRC Handbook, 2000), and a compound forms from its elements in rev-vdW-DF2. It has no spin–orbit coupling, whose lowering of a heavy atom would put deposition further downhill. No rate or simulation uses it. Against the tabulated enthalpies of 12 reductions of gaseous halides and oxides by H₂, the mean absolute error was 0.46 eV (20% of the mean size) in ωB97M-V, 0.55 (23%) in ωB97M(2) and 0.35 (15%) in CCSD(T). So ωB97M-V missed our pass mark (0.5 eV and 15%). On the 26 reactions by which the slabs' methods were checked, the mean absolute error was 0.72 eV (21% of the mean size) in ωB97M-V, 0.85 (25%) in ωB97M(2) and 0.32 (9.4%) in CCSD(T). On the 3 that burn ligands, the mean absolute error was 1.68 eV (2.7% of the mean size) in ωB97M-V, 1.68 (2.7%) in ωB97M(2) and 0.32 (2.1%) in CCSD(T) (on the 1 that gave a value). No scored case had Rh or Ir.", "enthalpy_at_25_°C_eV": {"CCSD(T)": 8.19, "ωB97M-V": 7.78, "ωB97M(2)": 8.23}}}, "doses": [{"dose": "TiCl4", "sum": "TiCl4(g) + 1/2 Si* → TiCl3* + 1/2 SiCl2(g)", "steps": [{"step": "TiCl4(g) → TiCl4*", "rev-vdW-DF2": [-3.29, 0.0, 3.8, 3.7, 3.7], "r²SCAN+rVV10": [-3.49, 0.0, 3.8, 3.7, 3.7], "optB88-vdW": [-3.26, 0.0, 3.8, 3.7, 3.7], "RPBE": [-1.53, 0.0, 3.8, 3.7, 3.7]}, {"step": "TiCl4* → TiCl3* + Cl*, with no saddle by assumption", "note": "Many starts of TiCl4* fell apart as they relaxed on the learned potential PET-MAD, so the simulation lets it split and rejoin with no saddle, beside any path that has one. DFT didn't test that.", "reaction_energy_eV": {"rev-vdW-DF2": -1.0, "r²SCAN+rVV10": -1.05, "optB88-vdW": -1.11, "RPBE": -1.45}}, {"step": "Cl* + Si* → SiCl*", "times": "1/2", "rev-vdW-DF2": [1.02, 1.03, 1.0, 3.0, 4.3], "r²SCAN+rVV10": [0.97, 0.98, 1.5, 3.3, 4.6], "optB88-vdW": [1.07, 1.07, 0.5, 2.6, 4.0], "RPBE": [0.91, 0.93, 2.1, 3.8, 5.1], "bonds_at_the_saddle": "Si–Cl 2.11 Å", "log10_prefactor": 12.0}, {"step": "SiCl* + Cl* → SiCl2*", "times": "1/2", "rev-vdW-DF2": [0.21, 0.23, 9.3, 9.7, 10.0], "r²SCAN+rVV10": [0.21, 0.23, 9.2, 9.7, 10.0], "optB88-vdW": [0.27, 0.27, 8.8, 9.3, 9.7], "RPBE": [0.42, 0.43, 7.2, 8.0, 8.5], "bonds_at_the_saddle": "Si–Cl 2.56 Å", "log10_prefactor": 11.7}, {"step": "SiCl2* → SiCl2(g)", "times": "1/2", "rev-vdW-DF2": [3.43, 3.43, -18.3, -12.2, -7.9], "r²SCAN+rVV10": [3.86, 3.86, -23.0, -16.0, -11.1], "optB88-vdW": [3.34, 3.34, -17.4, -11.4, -7.2], "RPBE": [2.53, 2.53, -8.8, -4.3, -1.1], "log10_prefactor": 18.0}]}, {"dose": "SiH2Cl2", "sum": "TiCl3* + 4 SiH2Cl2(g) → TiSi2(s) + 3/2 SiCl2(g) + 8 HCl(g) + 1/2 Si*", "steps": [{"step": "TiCl3* → TiCl2* + Cl*", "rev-vdW-DF2": [-0.17, 0.72, 4.7, 6.1, 7.0], "r²SCAN+rVV10": [-0.11, 0.82, 3.7, 5.2, 6.3], "optB88-vdW": [-0.17, 0.77, 4.2, 5.6, 6.6], "RPBE": [-0.16, 0.88, 3.0, 4.7, 5.8], "bonds_at_the_saddle": "Ti–Cl 3.29 Å", "log10_prefactor": 12.4}, {"step": "SiH2Cl2(g) → SiH2Cl2*", "times": "4", "rev-vdW-DF2": [-1.65, 0.0, 4.9, 4.9, 4.8], "r²SCAN+rVV10": [-1.66, 0.0, 4.9, 4.9, 4.8], "optB88-vdW": [-1.58, 0.0, 4.9, 4.9, 4.8], "RPBE": [-0.65, 0.0, 4.9, 4.9, 4.8]}, {"step": "SiH2Cl2* → SiHCl2* + H*", "times": "4", "rev-vdW-DF2": [-0.55, 0.0, 12.5, 12.4, 12.4], "r²SCAN+rVV10": [-0.48, 0.0, 12.5, 12.5, 12.5], "optB88-vdW": [-0.56, 0.0, 12.4, 12.4, 12.4], "RPBE": [-0.4, 0.0, 12.5, 12.5, 12.4], "bonds_at_the_saddle": "Si–H 1.81 Å", "log10_prefactor": 12.4}, {"step": "SiHCl2* → SiHCl* + Cl*", "times": "4", "note": "Its lowest proposed path had no saddle. Any further barrier is the height of a pose on that path over the lowest one.", "rev-vdW-DF2": [-0.87, 0.0, 12.9, 12.7, 12.6], "r²SCAN+rVV10": [-1.06, 0.0, 13.0, 13.1, 13.1], "optB88-vdW": [-0.85, 0.0, 12.4, 12.4, 12.3], "RPBE": [-0.94, 0.0, 13.0, 13.1, 13.1], "log10_prefactor": 12.7}, {"step": "TiCl2* → TiCl* + Cl*", "rev-vdW-DF2": [0.85, 1.15, 0.5, 2.7, 4.2], "r²SCAN+rVV10": [0.92, 1.27, -0.7, 1.6, 3.3], "optB88-vdW": [0.84, 1.16, 0.4, 2.6, 4.1], "RPBE": [0.79, 1.19, 0.1, 2.3, 3.9], "bonds_at_the_saddle": "Ti–Cl 3.40 Å", "log10_prefactor": 12.8}, {"step": "SiHCl* → SiH* + Cl*", "times": "5/2", "rev-vdW-DF2": [-0.63, 0.0, 12.4, 12.4, 12.4], "r²SCAN+rVV10": [-0.56, 0.0, 12.4, 12.4, 12.4], "optB88-vdW": [-0.69, 0.0, 12.4, 12.4, 12.4], "RPBE": [-0.66, 0.0, 12.4, 12.4, 12.4], "bonds_at_the_saddle": "Si–Cl 2.35 Å", "log10_prefactor": 12.4}, {"step": "SiHCl* → SiCl* + H*", "times": "3/2", "note": "In DFT further bonds parted beyond its top.", "rev-vdW-DF2": [0.33, 0.37, 9.5, 10.2, 10.6], "r²SCAN+rVV10": [0.37, 0.49, 8.3, 9.2, 9.8], "optB88-vdW": [0.33, 0.38, 9.4, 10.1, 10.5], "RPBE": [0.2, 0.4, 9.2, 9.9, 10.4], "bonds_at_the_saddle": "Si–H 2.22 Å", "log10_prefactor": 13.4}, {"step": "TiCl* → Ti* + Cl*", "rev-vdW-DF2": [0.63, 0.82, 3.6, 5.2, 6.2], "r²SCAN+rVV10": [0.68, 0.88, 3.0, 4.7, 5.8], "optB88-vdW": [0.6, 0.81, 3.7, 5.2, 6.3], "RPBE": [0.62, 0.87, 3.2, 4.8, 5.9], "bonds_at_the_saddle": "Ti–Cl 5.00 Å", "log10_prefactor": 12.4}, {"step": "SiCl* + Cl* → SiCl2*", "times": "3/2", "values": "as above"}, {"step": "SiCl2* → SiCl2(g)", "times": "3/2", "values": "as above"}, {"step": "SiH* → Si* + H*", "times": "5/2", "rev-vdW-DF2": [-0.06, 0.19, 11.5, 11.9, 12.1], "r²SCAN+rVV10": [-0.04, 0.22, 11.2, 11.6, 11.8], "optB88-vdW": [-0.04, 0.22, 11.2, 11.6, 11.8], "RPBE": [-0.04, 0.19, 11.6, 11.9, 12.1], "bonds_at_the_saddle": "Si–H 1.98 Å", "log10_prefactor": 13.5}, {"step": "Cl* + H* → HCl(g)", "times": "8", "note": "No minimum was found for HCl*, whose pieces stand for it.", "rev-vdW-DF2": [2.25, 2.25, -8.7, -4.5, -1.7], "r²SCAN+rVV10": [2.33, 2.33, -9.5, -5.2, -2.3], "optB88-vdW": [2.33, 2.33, -9.5, -5.2, -2.2], "RPBE": [1.76, 1.76, -3.4, -0.2, 2.0], "log10_prefactor": 15.3}, {"step": "Ti* → Ti(s)", "reaction_energy_eV": {"rev-vdW-DF2": -0.28, "r²SCAN+rVV10": -0.21, "optB88-vdW": -0.27, "RPBE": -0.27}}, {"step": "1/2 Ti(s) + Si* → 1/2 TiSi2(s)", "times": "2", "reaction_energy_eV": {"rev-vdW-DF2": -0.21, "r²SCAN+rVV10": -0.22, "optB88-vdW": -0.13, "RPBE": -0.18}}]}]}, "competing_reactions": {"fastest_steps_of_each_reactant_and_ligand": {"TiCl4*": [{"step": "TiCl4* → TiCl3* + Cl*, with no saddle by assumption", "values": "as above"}, {"step": "TiCl4* → TiCl3* + Cl*", "rev-vdW-DF2": [-1.0, 0.14, 11.3, 11.6, 11.7], "r²SCAN+rVV10": [-1.05, 0.19, 10.7, 11.1, 11.3], "optB88-vdW": [-1.11, 0.08, 11.8, 12.0, 12.1], "RPBE": [-1.45, 0.0, 13.0, 13.1, 13.1], "bonds_at_the_saddle": "Ti–Cl 3.65 Å", "log10_prefactor": 12.8}, {"step": "TiCl4* + Si* → TiCl3* + SiCl*", "rev-vdW-DF2": [0.02, 0.92, 3.0, 4.7, 5.9], "r²SCAN+rVV10": [-0.09, 1.03, 1.8, 3.8, 5.1], "optB88-vdW": [-0.05, 0.89, 3.3, 5.0, 6.2], "RPBE": [-0.54, 0.73, 5.1, 6.4, 7.4], "bonds_at_the_saddle": "Ti–Cl 3.41 Å, Cl–Si 2.55 Å", "log10_prefactor": 12.8}, {"step": "TiCl4* → TiCl4(g)", "rev-vdW-DF2": [3.29, 3.29, -16.9, -11.0, -6.9], "r²SCAN+rVV10": [3.49, 3.49, -19.1, -12.8, -8.4], "optB88-vdW": [3.26, 3.26, -16.6, -10.7, -6.6], "RPBE": [1.53, 1.53, 1.8, 4.4, 6.3], "log10_prefactor": 17.9}], "SiH2Cl2*": [{"step": "SiH2Cl2* → SiHCl2* + H*", "values": "as above"}, {"step": "SiH2Cl2* → SiH2Cl* + Cl*", "rev-vdW-DF2": [-1.15, 0.36, 8.8, 9.5, 10.0], "r²SCAN+rVV10": [-1.28, 0.44, 7.9, 8.8, 9.4], "optB88-vdW": [-1.16, 0.31, 9.3, 9.9, 10.3], "RPBE": [-1.25, 0.31, 9.3, 9.9, 10.3], "bonds_at_the_saddle": "Si–Cl 3.73 Å", "log10_prefactor": 12.6}, {"step": "SiH2Cl2* → SiH2Cl2(g)", "rev-vdW-DF2": [1.65, 1.65, -0.8, 2.1, 4.2], "r²SCAN+rVV10": [1.66, 1.66, -1.0, 2.0, 4.1], "optB88-vdW": [1.58, 1.58, -0.2, 2.7, 4.7], "RPBE": [0.65, 0.65, 9.7, 10.9, 11.6], "log10_prefactor": 16.6}]}, "the_precursor_alone": {"about": "One dose and purge of the precursor on the clean face at 400 °C, in rev-vdW-DF2's simulation.", "gases_given_off_less_taken_up_per_nm2": {"TiCl4(g)": -7.8, "TiCl3(g)": 5.0, "SiCl2(g)": 0.12}, "left_on_each_nm2": {"SiCl2*": 3.3, "TiCl3*": 3.0, "Si*": 1.6, "Cl*": 0.064}, "doubt": "For its gases to leave at 400 °C, the model's crowding has to weaken their binding: TiCl3's by at least 1.8 eV. On a real face they may stay, or react in another way.", "one_of_its_routes": "1/2 TiSi2(s) + TiCl4(g) → 1/2 TiSi(s) + TiCl3(g) + 1/2 SiCl2*", "steps": [{"step": "TiCl4(g) → TiCl4*", "values": "as above"}, {"step": "TiCl4* → TiCl3* + Cl*, with no saddle by assumption", "values": "as above"}, {"step": "TiCl3* → TiCl3(g)", "rev-vdW-DF2": [4.41, 4.41, -28.2, -20.2, -14.6], "r²SCAN+rVV10": [4.48, 4.48, -29.0, -20.9, -15.2], "optB88-vdW": [4.41, 4.41, -28.2, -20.2, -14.7], "RPBE": [3.15, 3.15, -14.9, -9.2, -5.3], "log10_prefactor": 18.5}, {"step": "TiSi2(s) → TiSi(s) + Si*", "times": "1/2", "reaction_energy_eV": {"rev-vdW-DF2": -0.51, "r²SCAN+rVV10": -0.6, "optB88-vdW": -0.61, "RPBE": -0.53}}, {"step": "Cl* + Si* → SiCl*", "times": "1/2", "values": "as above"}, {"step": "SiCl* + Cl* → SiCl2*", "times": "1/2", "values": "as above"}]}, "by_thermodynamics": {"about": "Each reactant's most favourable overall reaction by itself or with the film, whatever its rate, among the calculated solids and this network's gases, by rev-vdW-DF2's free energy at 300 °C.", "TiCl4": "none", "SiH2Cl2": {"reaction": "1/2 TiSi2(s) + SiH2Cl2(g) → 2 Si(s) + 1/2 TiCl4(g) + H2(g)", "electronic energy, and free energy at 200, 300 and 400 °C with each gas at 1 bar, in eV": {"rev-vdW-DF2": [-0.24, -0.46, -0.5, -0.54], "r²SCAN+rVV10": [-0.2, -0.42, -0.46, -0.5], "optB88-vdW": [-0.43, -0.65, -0.69, -0.73], "RPBE": [-0.13, -0.35, -0.39, -0.43]}, "agreement": "The functionals agree on the sign at 300 °C, where they differ by up to 0.30 eV, or 59% of its mean size."}}, "decomposition_in_the_gas": {"method": "Single points in Gaussian bases in our DFT code, on PBE0-D3(BJ) structures, for the single steps that a search with the learned potential OrbMol-v2 found likeliest. Saddles have transition-state theory's rates, and bonds that break without one a ceiling, from rejoining at every collision. The rates are for 10 Pa of the vapour in 100 Pa of N2, and are forward ones alone, so less is lost where the products rejoin. Surfaces, chains and routes of several steps aren't counted, and can be far faster. Against 5 measured rates of silanes' and aluminium alkyls' eliminations at high pressure, the rates were off by a mean factor of 18.1 in ωB97M-V, 19.8 in PBE0-D3(BJ) and 86.0 in r²SCAN-D4. As free-energy barriers, in ωB97M-V, 8 differences between them of over 0.2 eV (0.68 on average) were 29% off, and 100% had the right sign. So ωB97M-V missed our pass mark (tenfold, with differences under 50% off and 85% right in sign). No transition metal's rate was checked, nor the slowing at low pressure. These rates aren't in the simulation.", "TiCl4": {"fastest_at_400_°C": "TiCl4 → TiCl3 + Cl", "log10 of a ceiling on the calculated channels' forward rate per second at 200, 300 and 400 °C": {"ωB97M-V": [-22.1, -15.8, -11.4], "PBE0-D3(BJ)": [-23.9, -17.2, -12.6], "r²SCAN-D4": [-27.6, -20.2, -15.1], "ωB97M(2)": [-24.8, -17.9, -13.2], "CCSD(T)": [-24.4, -17.6, -13.0]}}, "SiH2Cl2": {"fastest_at_400_°C": "SiH2Cl2 → SiHCl + HCl", "log10 of the calculated channels' forward rate per second at 200, 300 and 400 °C": {"ωB97M-V": [-18.9, -13.3, -9.4], "PBE0-D3(BJ)": [-17.4, -12.1, -8.4], "r²SCAN-D4": [-18.2, -12.7, -8.9], "ωB97M(2)": [-19.7, -14.0, -10.0], "CCSD(T)": [-19.3, -13.6, -9.7]}}}}, "simulated_growth": {"about": "Simulated every 25 °C. Growth is the metal's atoms a nm² in the last cycle, and counts from 0.15. It's unlimited, as in chemical vapour deposition, if it's over 30 or if a dose of the precursor by itself still deposits over a quarter as much after 200 to 1,900 s of it, on the shared steps, which lack any traps or routes that this cycle's add. That deposit may then still be changing, by tenfold or more. What one reactant deposits otherwise is named at about that share, and etching is a net loss of the metal. Such rates assume an endless supply of gas. Self-limited growth needn't be saturated, since the cycle may clear the residues that stop a reactant by itself. A window is where growth is self-limited, the metal's share of the deposit is within 9 at.% of the film's, the precursor doesn't go on depositing with its residues, and no foreign solid is named. One is named only if it's favoured at the end of every dose (in unlimited growth, of the precursor's), among the elements and the incomplete set of compounds, nearly all binary, that were calculated. The face also has to hold over one atom a nm² of each of its foreign elements, even if only in whole ligands, so a solid may be favoured within a window too. Of several, the one that gains most for each of its atoms is named, though another may be more stable. All four functionals put every checked deposition from a halide, a carbonyl or RuO4 too far uphill, by about half of its enthalpy's mean size, so a lack of growth, or etching, may be false even where they agree.", "doubt": "Whether the film grows up to 400 °C in rev-vdW-DF2 is reversed if a metal atom can join or leave the film with one halogen, as at a kink. Near or below the simulated amounts of Si*, DFT's layers rebuild the face or react, so their saturation is unsure, and a real face may go on reacting.", "rev-vdW-DF2": {"outcomes": {"50 °C": "no growth of TiSi2, with solid TiCl3 favoured", "75 to 450 °C": "no growth of TiSi2", "475 to 500 °C": "etching", "525 to 650 °C": "etching; a dose converts or removes nearly all of the main solid within reach, so the amounts may depend on that assumed depth"}, "°C": [100, 150, 200, 250, 300, 350, 400], "Ti in a cycle": [0, 0, 0, 0, 0, 0, 0], "Si in a cycle": [0, 0, 0, 0, 0, 0, 0.006], "Ti from the precursor alone": [0, 0, 0, 0, 0, -0.06, "etches all within reach"], "at_400_°C_where_the_cycles_give_no_growth": {"left_on_each_nm2": {"Si*": 14, "TiCl3*": 2.5, "Cl*": 0.57, "TiCl2*": 0.1}, "most_limiting_step": "TiCl* → Ti* + Cl*, in the dose and purge of SiH2Cl2. Its barrier on the bare face is 0.82 eV. Made ten times faster both ways, it raises the growth a few cycles later from 0.003 to 0.023, the most of 16 tried that pile up no residue. Over the last 20 of 200 more cycles the mean growth is 0.023 with that haste, and 0.003 without. It makes a bare adatom, which real growth may not need."}}, "r²SCAN+rVV10": {"outcomes": {"50 to 125 °C": "no growth of TiSi2, with solid TiCl3 favoured", "150 to 450 °C": "no growth of TiSi2", "475 °C": "etching", "500 to 650 °C": "etching; a dose converts or removes nearly all of the main solid within reach, so the amounts may depend on that assumed depth"}, "°C": [100, 150, 200, 250, 300, 350, 400], "Ti in a cycle": [0, 0, 0, 0, 0, 0, 0], "Si in a cycle": [0, 0, 0, 0, 0, 0, 0], "Ti from the precursor alone": [0, 0, 0, 0, 0, -0.014, "etches all within reach"], "at_400_°C_where_the_cycles_give_no_growth": {"left_on_each_nm2": {"Si*": 14, "TiCl3*": 2.4, "Cl*": 0.82}}}, "optB88-vdW": {"outcomes": {"50 to 75 °C": "no growth of TiSi2, with solid TiCl3 favoured", "100 to 400 °C": "no growth of TiSi2", "425 to 450 °C": "etching", "475 to 650 °C": "etching; a dose converts or removes nearly all of the main solid within reach, so the amounts may depend on that assumed depth"}, "°C": [100, 150, 200, 250, 300, 350, 400], "Ti in a cycle": [0, 0, 0, 0, 0, 0, -0.02], "Si in a cycle": [0, 0, 0, 0, 0, 0, -0.04], "Ti from the precursor alone": [0, 0, 0, 0, 0, -0.11, "etches all within reach"], "at_400_°C_where_the_cycles_give_no_growth": {"left_on_each_nm2": {"Si*": 14, "TiCl3*": 2.4, "Cl*": 0.64, "TiCl2*": 0.072}}}, "RPBE": {"outcomes": {"50 to 375 °C": "no growth of TiSi2", "400 to 650 °C": "etching; a dose converts or removes nearly all of the main solid within reach, so the amounts may depend on that assumed depth"}, "°C": [100, 150, 200, 250, 300, 350, 400], "Ti in a cycle": [0, 0, 0, 0, 0, 0, -1.8], "Si in a cycle": [0, 0, 0, 0, 0, 0, -3.6], "Ti from the precursor alone": [0, 0, 0, -0.01, "etches all within reach", "etches all within reach", "etches all within reach"], "at_375_°C_where_the_cycles_give_no_growth": {"left_on_each_nm2": {"Si*": 14, "Cl*": 2.0}, "most_limiting_step": "Cl* + H* → HCl(g), in the dose and purge of SiH2Cl2. Its barrier on the bare face is 1.76 eV. Made ten times faster both ways, it raises the growth a few cycles later from -0.071 to 0.17, the most of 10 tried that pile up no residue. Over the last 20 of 200 more cycles the mean growth is 0.17 with that haste, and -0.071 without."}}, "rev-vdW-DF2, if every adsorbate crowds every other": {"50 to 500 °C": "no growth of TiSi2", "525 to 650 °C": "etching; a dose converts or removes nearly all of the main solid within reach, so the amounts may depend on that assumed depth"}}, "one_simulated_cycle": {"about": "Cycle 9 of rev-vdW-DF2's simulation at 400 °C, on each nm². Only the largest amounts are given.", "doses": [{"dose": "TiCl4", "gases_given_off_less_taken_up": {"TiCl4(g)": -3.8, "TiCl3(g)": 3.4, "SiCl2(g)": 1.8}, "left_after_its_purge": {"Si*": 12, "TiCl3*": 3.0, "SiCl2*": 0.4}, "change_in_solids": {"TiSi2(s)": -0.044, "TiSi(s)": 0.031}}, {"dose": "SiH2Cl2", "gases_given_off_less_taken_up": {"SiH2Cl2(g)": -35, "H2(g)": 33, "SiCl2(g)": 33, "HCl(g)": 3.4, "TiCl4(g)": 0.43}, "left_after_its_purge": {"Si*": 14, "TiCl3*": 2.5, "Cl*": 0.57, "TiCl2*": 0.1}, "change_in_solids": {"TiSi2(s)": 0.047, "TiSi(s)": -0.031}}]}, "simulated_window_up_to_400_°C": {"rev-vdW-DF2": "none", "r²SCAN+rVV10": "none", "optB88-vdW": "none", "RPBE": "none", "agreement": "No functional has one.", "rev-vdW-DF2, if every adsorbate crowds every other": "none", "rev-vdW-DF2, if the steps whose tops weren't found have no barrier": "none", "rev-vdW-DF2, if a metal atom can join or leave the film with one halogen, as at a kink": "375 to 400 °C"}}